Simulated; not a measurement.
{"formula": "Fe2RuIr6", "space_group": "P-1", "property": "magnetic ground state among collinear orders", "method": {"name": "r²SCAN", "program": "our DFT code", "known_error": "On metals of V to Ni other than oxides and halides in our tests, it told rightly whether a magnet has a net moment or is an antiferromagnet in 82 of 96, made strong magnets' net moments 14% too large on average, and gave moments to 13 of 22 that have no magnetic order. Its competing phases and elements may have used any of our builds. Put on one zero, their energies agreed within 0.13 meV per atom in nine of ten, but about one magnetic run in fifty ended in another state."}, "notes": ["The moments are spins alone, and a site's is that within a sphere whose radius is about 0.4 of its atom's shortest bond.", "A label such as Ir2 counts that element's sites, in the structure's order.", "The values with spin–orbit coupling rest on a further run, with no atom moved and the spins started along c. All the others leave it out.", "r²SCAN puts the magnetic metals Cr, Fe and Co too low in energy beside many of their compounds, so one that has been made can seem unstable, most of all where that element is among its competing phases.", "Plain r²SCAN's moments in the antiferromagnetic metals that we tested were about right where the measured ones are large, but 1 to 2 μB too high where those are about 2 μB or less. Plain r²SCAN also gives moments, small or large, to many metals that have no magnetic order."], "caution": "Some of these results are doubtful; see the notes after them.", "structure": {"cell": {"a": 4.68, "b": 4.663, "c": 6.726, "alpha": 76.4, "beta": 83.27, "gamma": 59.99}, "sites": [["Fe", "2i", 0.3317, 0.5587, 0.3329], ["Ru", "1a", 0, 0, 0], ["Ir", "2i", 0.0019, 0.7768, 0.6644], ["Ir", "2i", 0.3343, 0.3357, 0.9942], ["Ir", "2i", 0.3372, 0.1118, 0.6656]], "relaxed_in": "r²SCAN", "starting_structure": "a calculated one from the Alexandria database"}, "values": {"magnetic_order": "antiferromagnetic", "kind_of_order_is_decided_in_this_method": true, "net_moment_μB_per_formula_unit": 0.0, "site_moments_μB": {"Fe": [3.07, -3.07], "Ir2": [0.04, -0.04]}, "with_spin_orbit": {"sizes_of_spin_moments_μB": {"Fe": 3.06}}, "without_it_on_the_same_k_points": {"sizes_of_spin_moments_μB": {"Fe": 3.07}}, "list_of_orders": [{"order": "the ground state's order (spins opposed in none of the Fe–Fe pairs at 2.66 Å, none at 3.79 Å, 1/9 at 4.66 Å and all at 5.37 Å)", "energy_meV_per_magnetic_atom": -45}, {"order": "spins opposed in all of the Fe–Fe pairs at 2.66 Å, all at 3.79 Å, 2/9 at 4.66 Å and none at 5.37 Å", "energy_meV_per_magnetic_atom": -21}, {"order": "spins opposed in all of the Fe–Fe pairs at 2.66 Å, all at 3.79 Å, 1/3 at 4.66 Å and all at 5.37 Å", "energy_meV_per_magnetic_atom": -11.2}, {"order": "spins opposed in none of the Fe–Fe pairs at 2.66 Å, all at 3.79 Å, 5/9 at 4.66 Å and all at 5.37 Å", "energy_meV_per_magnetic_atom": -9.8}, {"order": "parallel spins", "energy_meV_per_magnetic_atom": 0}]}, "ground_state": {"method": "r²SCAN", "program": "our DFT code", "energy_above_hull_meV_per_atom": 74}, "repeats": [{"of": "relaxation and ground state", "report": ["VASP relaxed Fe₂RuIr₆ again in r²SCAN, from our DFT code's structure but with its own starting spins, with VASP's own PAW files and energies of the elements. Our DFT code's values are in brackets.", "It has space group P-1, with a = 4.677 Å (4.680 Å), b = 4.661 Å (4.663 Å), c = 6.726 Å (6.726 Å), α = 76.40° (76.40°), β = 83.27° (83.27°), γ = 60.00° (59.99°), and no atom shifted by more than 0.003 Å within the cell.", "Formation energy: −0.038 eV per atom (−0.036).", "Volume: 13.72 Å³ per atom (13.73).", "Gap: 0.00 eV (0.00).", "Net moment: 0.00 μB per formula unit (0.00).", "Largest site moment: 3.08 μB (3.07).", "Magnetism: antiferromagnetic, with no net moment. Spins are parallel out to 3.80 Å, and opposed in half of the Fe–Fe pairs at 4.64 Å and in none at 4.67 Å. The spins form (001) layers 2.2 to 4.4 Å apart, two up and two down. The moments within atomic spheres, whose radii are about 0.4 of each atom's shortest bond and so grow with it, are Fe ±3.08, Ir2 ±0.04 μB.", "This is the lowest state found from 16 collinear starts (one more did not converge). On the structure relaxed from parallel spins, rougher runs with fewer k-points give the states these energies in meV per Fe, by the share of Fe–Fe pairs that are opposed: this order (none at 2.67 Å, none at 3.78 Å, none at 4.64 Å and 1/8 at 4.67 Å), −47; all at 2.67 Å, all at 3.78 Å, all at 4.64 Å and 1/4 at 4.67 Å, −16.4; none at 2.67 Å, all at 3.78 Å, all at 4.64 Å and half at 4.67 Å, −10.8; parallel, 0. With each relaxed and with the full k-points, this state lies 49 meV per Fe below parallel spins. The list leaves out further states, from +2.3 up."], "run_times": {"this_calculation": ["VASP, r²SCAN single point (9 atoms, 48 k-points, spin-polarised, light settings): 10 min on 4 vCPUs (Intel Xeon).", "VASP, r²SCAN single point, 21 runs: from 10 min (9 atoms, 320 k-points, light settings) to 4.0 h (18 atoms, 160 k-points, spin-polarised, light settings) on 16 vCPUs, summing to 23 h.", "VASP, r²SCAN single point (18 atoms, 243 k-points, spin-polarised): 8.8 h on 32 vCPUs (AMD EPYC).", "The learned potential PET-OMat, finite-difference Hessian to precondition DFT's relaxation, 4 runs: from 9 s (9 atoms) to 14 s (18 atoms) on 4 vCPUs (AMD EPYC), summing to 49 s.", "VASP, r²SCAN relaxation, 4 runs (spin-polarised): from 24 min (9 atoms, 196 k-points, 4 steps) to 3.9 h (18 atoms, 112 k-points, 4 steps) on 32 vCPUs (AMD EPYC), summing to 8.9 h.", "VASP, r²SCAN single point, unfinished (18 atoms, 160 k-points, spin-polarised, light settings): 6.0 h on 16 vCPUs (AMD EPYC).", "VASP, r²SCAN single point with band energies, 2 runs (18 atoms, 243 k-points, bands at 246 k-points, spin-polarised): 2.5 to 8.7 h each on 32 vCPUs (AMD EPYC).", "Together these used 1386 vCPU-hours."]}}], "notes_on_the_results": {"notes": ["By their coarse meshes of k-points, the list's energies can be several meV off.", "Spins are parallel out to 3.80 Å, and opposed in half of the Fe–Fe pairs at 4.64 Å and in none at 4.67 Å. The spins form (001) layers 2.2 to 4.4 Å apart, two up and two down.", "This is the lowest state found from 17 collinear starts. The list's distances and energies, per Fe, are from rougher runs with fewer k-points, on the structure relaxed from parallel spins. With the two compared states relaxed and with the full k-points, this state lies 49 meV per Fe below parallel spins. The list leaves out further states, from +3.0 up."]}}